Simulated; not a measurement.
{"formula": "Mg14MnCrO16", "space_group": "Pmmm", "property": "refractive index and optical absorption", "method": {"name": "r²SCAN+U by independent particles, moved to HSE06's gap, without excitons, local fields, phonons or spin–orbit coupling", "program": "dft", "known_error": "We have no test on magnets, and in our tests on 54 other crystals with direct gaps over 1.2 eV, it missed the refractive index measured below the gap by 3% on average."}, "notes": ["In a magnet one shift for all transitions is crude, and those within an ion's own shell, which colour many such crystals, are missing.", "The onsets share the error of HSE06's gap. In our tests on 44 magnetic insulators of 3d metals, HSE06 missed the measured gap, mostly an edge of absorption, by 0.7 eV on average, and was usually too wide.", "The remaining notes are on the crystal's structure and ground state.", "In our tests on oxides, the gap in r²SCAN with a U missed measured ones by 0.5 eV on average, and was about as often too wide as too narrow.", "r²SCAN+U can choose the wrong magnetic order, or give one to a crystal that really has none."], "caution": "The crystal's structure or ground state is in some doubt; see the notes after the results.", "values": {"refractive_index_at_long_wavelengths": 1.75, "electronic_permittivity": 3.05, "refractive_index_at_589_nm": 1.77, "refractive_index_at_589_nm_by_polarisation": {"along a": 1.78, "along b": 1.78, "along c": 1.76}, "birefringence_at_long_wavelengths": 0.018, "birefringence_at_589_nm": 0.021, "abbe_number": null, "onset_of_direct_absorption_at_1_per_μm_eV": 2.8, "onset_above_band_gap_eV": 0.21, "onset_of_direct_absorption_at_10_per_μm_eV": 4.85, "direct_absorption_at_589_nm_per_μm": 0, "efficiency_of_an_ideal_solar_cell_0.5_μm_thick_by_direct_absorption_percent": 2.4}, "structure": {"cell": {"a": 4.22, "b": 8.42, "c": 8.57}, "sites": [["Mg", "1a", 0, 0, 0], ["Mg", "1e", 0, 0.5, 0], ["Mg", "2o", 0.5, 0.2501, 0], ["Mg", "2p", 0.5, 0.2518, 0.5], ["Mg", "2s", 0.5, 0, 0.2474], ["Mg", "2t", 0.5, 0.5, 0.2461], ["Mg", "4u", 0, 0.252, 0.2464], ["Mn", "1c", 0, 0, 0.5], ["Cr", "1g", 0, 0.5, 0.5], ["O", "1b", 0.5, 0, 0], ["O", "1d", 0.5, 0, 0.5], ["O", "1f", 0.5, 0.5, 0], ["O", "1h", 0.5, 0.5, 0.5], ["O", "2m", 0, 0.2478, 0], ["O", "2n", 0, 0.257, 0.5], ["O", "2q", 0, 0, 0.2438], ["O", "2r", 0, 0.5, 0.2346], ["O", "4v", 0.5, 0.2498, 0.2512]], "relaxed_in": "r²SCAN+U (U = 1.7 eV on Mn and 1 eV on Cr)", "starting_structure": "a calculated one from the Materials Project"}, "ground_state": {"method": "r²SCAN+U", "program": "dft", "energy_above_hull_meV_per_atom": 47, "magnetic_order": "antiferromagnetic"}, "notes_on_the_results": {"notes": ["Every transition is moved up by 1.09 eV, which makes the least direct gap 2.70 eV, as in HSE06. The band gap in HSE06 is 2.59 eV, and without phonons nothing is absorbed between the two. The calculated cell, of 64 atoms, is nearly 32 copies of a smaller one, whose bands it folds together, so the least direct gap here may be an indirect gap of that smaller cell.", "The transition across r²SCAN+U's least direct gap is forbidden or nearly so: its Kane energy 2|p|²/m is under 0.01 eV. No transition at that point up to 3.0 eV higher has a mean Kane energy of 1 eV.", "Some polarisation reaches 1 per μm at 2.78 eV, and each has done so by 4.81 eV. But they don't all reach it at once until 5.20 eV. By axis, it is first reached at 2.78 eV along a, 4.80 eV along b and 4.35 eV along c.", "Up to 10 eV, the mean ε₂, smoothed by 0.1 eV, has peaks of 0.58 at 5.0 eV and 0.41 at 6.1 eV.", "The mean index rises by 0.0220 from 656 to 486 nm, for an Abbe number of 35.1, which doesn't count, since the crystal absorbs at or near those wavelengths.", "Sunlight (AM1.5G) offers 5.1 mA/cm² above the band gap of 2.59 eV, of which a film 500 nm thick on a mirror, with no reflection at its front, absorbs 1.2 by direct transitions. With only the radiative loss of a perfect absorber with that gap, a film's efficiency would be 2.4%.", "The remaining notes are on the crystal's structure and ground state.", "The lowest calculated mixture of competing phases rests on the fitted energy of Mn, with which that metal's compounds are usually off by 0.1 eV for each of its atoms, and seldom by over 0.3. Alloys and other metal-rich compounds of Mn are left out in r²SCAN+U, and one of them might lower the mixture.", "In rougher runs, whose k-points may differ, another magnetic order lies only 0.2 meV per Mn or Cr atom below the one that is given, and has a gap in r²SCAN+U that is about 0.5 eV narrower."]}, "run_times": {"this_property": ["HSE06 single point with band energies (64 atoms, 15 k-points, bands at 7 k-points, spin-polarised): 1.7 min on 32 vCPUs (AMD EPYC).", "r²SCAN+U single point with independent-particle optics (64 atoms, 96 k-points, 48-point k-mesh for the optics, 436 bands, k·p interpolation between the k-points, spin-polarised): 4.9 min on 16 vCPUs (AMD EPYC).", "r²SCAN+U single point with independent-particle optics (64 atoms, 96 k-points, 1 k-point for the optics, 102 empty bands, spin-polarised): 88 s on 16 vCPUs (AMD EPYC).", "Together these used 2.6 vCPU-hours."]}}